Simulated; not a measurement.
{"formula": "Ca3Co2H12", "space_group": "P-3m1", "property": "spin–orbit splittings at the band edges", "method": {"name": "r²SCAN with spin–orbit coupling", "program": "dft", "known_error": "In our tests on 11 semiconductors with no atom heavier than tellurium, r²SCAN's split-off energies were typically 5% under the measured ones (in Carrier and Wei, arXiv:cond-mat/0403409), while its gaps are usually too narrow, and its spin splittings have had only one test against measurement (Sakano et al., arXiv:1205.3005)."}, "notes": ["The bands, and so the gap, were made self-consistent with spin–orbit coupling, with no atom moved.", "The crystal has an inversion, which with time reversal keeps every level twofold, so no band's spins are split.", "Coordinates of k are in the reciprocal axes of the conventional cell.", "The remaining notes are on the crystal's structure and ground state.", "The gap in r²SCAN is typically 20 to 30% too narrow, by our tests."], "values": {"r²SCAN_gap_without_the_coupling_eV": 2.65, "r²SCAN_gap_with_the_coupling_eV": 2.63, "valence_top_at": "near k = (0.29, 0, 0.08)", "conduction_bottom_at": "M", "valence_spin_splitting_meV": 0, "valence_spin_splitting_coefficient_α_eV_Å": 0, "conduction_spin_splitting_meV": 0, "conduction_spin_splitting_coefficient_α_eV_Å": 0}, "structure": {"cell": {"a": 4.754, "c": 7.884}, "sites": [["Ca", "1a", 0, 0, 0], ["Ca", "2d", "1/3", "2/3", 0.361], ["Co", "2d", "1/3", "2/3", 0.7488], ["H", "6i", 0.1806, 0.8194, 0.6381], ["H", "6i", 0.4814, 0.5186, 0.8644]], "relaxed_in": "r²SCAN", "starting_structure": "a guess, made by putting other elements into another crystal's structure, and relaxing or resizing it with learned potentials"}, "ground_state": {"method": "r²SCAN", "program": "dft", "energy_above_hull_meV_per_atom": 0, "magnetic_order": "none"}, "notes_on_the_results": {"notes": ["Without the coupling, neither edge is a threefold level that lies clear of the other bands, so no split-off energy is given."]}, "run_times": {"this_property": ["r²SCAN+SOC single point with band energies (17 atoms, 75 k-points, with a search for the band edges over many further k-points): 9 s on 16 vCPUs (Intel Xeon)."]}}